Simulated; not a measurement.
{"formula": "Rb2HgBrCl3", "space_group": "Immm", "property": "spin–orbit splittings at the band edges", "method": {"name": "r²SCAN with spin–orbit coupling", "program": "dft", "known_error": "In our tests on 11 semiconductors with no atom heavier than tellurium, r²SCAN's split-off energies were typically 5% under the measured ones (in Carrier and Wei, arXiv:cond-mat/0403409), while its gaps are usually too narrow, and its spin splittings have had only one test against measurement (Sakano et al., arXiv:1205.3005)."}, "notes": ["The bands, and so the gap, were made self-consistent with spin–orbit coupling, with no atom moved.", "The crystal has an inversion, which with time reversal keeps every level twofold, so no band's spins are split.", "Coordinates of k are in the reciprocal axes of the conventional cell.", "The remaining notes are on the crystal's structure and ground state.", "The gap of a halide in r²SCAN+rVV10 is typically 25 to 35% too narrow, by our tests."], "structure": {"cell": {"a": 5.333, "b": 5.46, "c": 16.109}, "sites": [["Rb", "4i", 0, 0, 0.361], ["Hg", "2a", 0, 0, 0], ["Br", "2d", 0.5, 0, 0.5], ["Cl", "2b", 0, 0.5, 0.5], ["Cl", "4i", 0, 0, 0.1629]], "relaxed_in": "r²SCAN+rVV10", "starting_structure": "a calculated one from the Alexandria database"}, "values": {"r²SCAN_gap_without_the_coupling_eV": 1.52, "r²SCAN_gap_with_the_coupling_eV": 1.47, "valence_top_at": "zone-boundary point k = (0.5, 0.5, 0)", "conduction_bottom_at": "Γ", "valence_spin_splitting_meV": 0, "valence_spin_splitting_coefficient_α_eV_Å": 0, "conduction_spin_splitting_meV": 0, "conduction_spin_splitting_coefficient_α_eV_Å": 0}, "ground_state": {"method": "r²SCAN+rVV10", "program": "dft", "energy_above_hull_meV_per_atom": 51, "magnetic_order": "none"}, "notes_on_the_results": {"notes": ["Without the coupling, neither edge is a threefold level that lies clear of the other bands, so no split-off energy is given."]}, "run_times": {"this_property": ["r²SCAN single point, 2 runs (7 atoms): 4 s (36 k-points) and 12 s (147 k-points) on 4 vCPUs (Intel Xeon).", "r²SCAN single point with band energies, 3 runs (7 atoms, 36 k-points): from 9 s (bands at 63 k-points) to 13 s (bands at 24 k-points) on 4 vCPUs (Intel Xeon), summing to 32 s.", "r²SCAN+SOC single point with band energies (7 atoms, 36 k-points, with a search for the band edges over many further k-points): 17 s on 16 vCPUs (Intel Xeon).", "Together these used 7.7 vCPU-minutes."]}}